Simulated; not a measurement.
{"property": "XPS core-level shifts at a defect", "host": "4H-SiC", "formula": "SiC", "space_group": "P6_3mc", "defect": "O on a site of C next to a vacancy of C", "symbol": "O_C–v_C(+2)", "charge": 2, "series": ["Core-level shifts of O in 4H-SiC", "Core-level shifts of the host's atoms around a guest on a site of C next to a vacancy of C in 4H-SiC"], "method": "Every value is calculated by DFT, and not measured, in the plane-wave PAW program VASP 6.6.1. The cell has 160 sites, on a lattice from r²SCAN in our DFT code, with one mean-value k-point, a cutoff of 410 eV and the PAW files C, O and Si_GW. The start is the lowest state of this charge in an earlier search of many sites, shapes and spins, in r²SCAN and HSE06. Its relaxation is in the meta-GGA r²SCAN, as a closed shell. That state's bonds, charges and core levels are used to choose at most three atoms, within 5.5 Å of the defect. On that structure, r²SCAN, the screened hybrid HSE06 and the GGA PBEsol give each one's binding energy as the difference of two total energies (ΔSCF), without and with a whole core hole. Its electron leaves the cell, the valence electrons relax, and the atoms and the other core electrons are held. The hole has no spin, and there is no spin–orbit coupling. Such an energy holds a constant of the PAW file, so only its shift is given, from a reference in the same supercell. Our own code aligns each cell with the perfect one by its far atoms' core levels, and takes out the potential of a charged defect's images, as Kumagai and Oba's point charges (Phys. Rev. B 89, 195205) in the crystal's calculated static permittivity. Bader charges are from critic2, with the smooth valence density summed in the whole density's basins, so they can differ from all-electron ones. The warm-ups start from neutral atoms' density, which in a charged cell draws a harmless warning from VASP's mixer (BRMIX).", "definitions": "A positive shift is to a higher binding energy. It's that between two peaks of one sample, with one Fermi level, in the limit of few defects. A defect that moves the Fermi level also moves all the peaks together, which isn't counted. A charged defect's own potential is counted, with no screening by free carriers or by a nearby defect of the other sign. The initial-state part is from the Kohn–Sham core level in the ground state, and the screening part is the rest, which is negative where the electrons screen the hole better than at the reference. The final state is the one that an SCF with a closed shell reached, and there are no satellites, widths or intensities. Few atoms lie beside a dilute defect, so a shift doesn't show that its peak could be seen. A small v is a vacancy.", "lab_check": "This method missed its lab check, whose mark was a mean miss of 25%. On 36 shifts of a host's atom with one or two known bonds changed, r²SCAN's mean miss was 0.63 eV, or 56% of the measured shifts' mean size (59% in HSE06 and 52% in PBEsol). Of the 34 that were measured at 0.3 eV or more, it gave 33 the right sign and 1 almost no shift, but it gave the smaller shift of Si–H in silicon the wrong sign. All are lines of O, C, Si, Ge or As, so no metal's line was checked, and none was measured at a lone defect in a bulk crystal. They are of the same bond at a surface, at an interface or in a film, where its strain, screening and charge differ. Our shift was too large in 13 of the 14 where our defect was charged (mostly O–H), and too small in 15 of the 22 where it was neutral. On 6 shifts between two forms of a guest, mostly in heavily doped or implanted samples, r²SCAN's mean miss was 2.55 eV (89%), with every sign right. Most of that miss is from two shifts in SiO₂ between forms of opposite charge, which it made about 2.5 times too large.", "known_error": "In our tests in r²SCAN, a cell about twice as large moved 35 shifts at 16 charged defects by a mean 0.02 eV (1.5% of their mean size) and at most 0.08, and 12 shifts at 6 neutral ones by a mean 0.04 eV (6%) and at most 0.15, at a deep defect in silicon. A cutoff of 600 eV with harder PAW files for the light elements moved 20 shifts by a mean 0.01 eV (0.7%). Like atoms' core levels in the perfect cells differ by up to 0.04 eV, and mostly by under 0.01, so a shift of under 0.1 eV means little. Searching 61 defects again, with three times the random moves, found a lower state at 7 of their 183 stable charges (4%).", "notes": ["Any electrons in the empty site are counted in its neighbours' Bader charges, and can be shared out unevenly among like atoms, so only their sum is reliable.", "In our tests on a few gas molecules, the frozen core of this PAW file for Si made Si 2p shifts about 10% larger than all-electron ΔSCF's in PySCF with bonds to F or Cl, and about 20% with bonds to O."], "lines": [{"line": "O 1s", "atom": "O1", "which": "the defect's own O", "neighbours_in_r²SCAN": "3 Si at 1.83 to 1.86 Å", "Bader_charge_in_r²SCAN_e": -1.67, "against": "the line of O_C(+2) in the same crystal", "shift_eV": {"r²SCAN": -0.43, "HSE06": -0.43, "PBEsol": -0.4}, "agreement_between_methods": "The three methods agree on the sign. They span 0.03 eV, or 7% of their mean size.", "parts_in_r²SCAN_eV": {"initial_state": -0.86, "screening": 0.43}, "alignment_and_images_included_in_r²SCAN_eV": -0.07, "reference_sites_in_r²SCAN": [{"neighbours": "4 Si at 2.00 to 2.02 Å", "Bader_charge_e": -1.66}]}, {"line": "Si 2p", "atom": "Si2", "which": "the Si whose bonds the defect changes most, or one of several such, which is on or near a site of its own, 1.4 Å from the nearest part of the defect", "neighbours_in_r²SCAN": "2 C at 1.93 Å and 1 Si at 2.36 Å", "Bader_charge_in_r²SCAN_e": 1.15, "against": "the line of Si on the same kind of site in the perfect crystal", "shift_eV": {"r²SCAN": 0.31, "HSE06": 0.41, "PBEsol": 0.4}, "shift_from_the_mean_line_of_all_its_sites_eV": {"r²SCAN": 0.33, "HSE06": 0.43, "PBEsol": 0.42}, "agreement_between_methods": "The three methods agree on the sign. They span 0.10 eV, or 27% of their mean size.", "parts_in_r²SCAN_eV": {"initial_state": 0.96, "screening": -0.65}, "alignment_and_images_included_in_r²SCAN_eV": 0.61, "reference_sites_in_r²SCAN": [{"share": 0.5, "neighbours": "4 C at 1.88 to 1.89 Å", "Bader_charge_e": 2.74, "shift_from_the_mean_eV": -0.02}, {"is_this_atom's": true, "share": 0.5, "neighbours": "4 C at 1.89 to 1.90 Å", "Bader_charge_e": 2.73, "shift_from_the_mean_eV": 0.02}]}, {"line": "C 1s", "atom": "C18", "which": "of the C at and around the defect, the one with the largest initial-state shift, which is on or near a site of its own, 3.0 Å from the nearest part of the defect", "neighbours_in_r²SCAN": "4 Si at 1.85 to 1.92 Å", "Bader_charge_in_r²SCAN_e": -2.72, "against": "the line of C on the same kind of site in the perfect crystal", "shift_eV": {"r²SCAN": 1.06, "HSE06": 1.07, "PBEsol": 1.02}, "shift_from_the_mean_line_of_all_its_sites_eV": {"r²SCAN": 1.03, "HSE06": 1.05, "PBEsol": 1.0}, "agreement_between_methods": "The three methods agree on the sign. They span 0.05 eV, or 5% of their mean size.", "parts_in_r²SCAN_eV": {"initial_state": 1.15, "screening": -0.09}, "alignment_and_images_included_in_r²SCAN_eV": 0.59, "reference_sites_in_r²SCAN": [{"is_this_atom's": true, "share": 0.5, "neighbours": "4 Si at 1.88 to 1.90 Å", "Bader_charge_e": -2.73, "shift_from_the_mean_eV": -0.03}, {"share": 0.5, "neighbours": "4 Si at 1.89 Å", "Bader_charge_e": -2.73, "shift_from_the_mean_eV": 0.03}]}], "structure_in_r²SCAN": {"shape": "One O lies 0.31 Å from a 4-fold site of C, with 3 Si at 1.83 to 1.86 Å. A 4-fold site of C is empty, 3.33 Å from the O. Of the host's other atoms, these have drawn together: Si–Si from 3.08 to 2.36 Å. The empty site of C is of kind 2 of 2, which has 4 Si at 1.89 Å in the perfect crystal. The site of C that holds O is of kind 1 of 2, which has 4 Si at 1.88 to 1.90 Å in the perfect crystal.", "largest_force_eV_per_Å": 0.03, "triplet_above_the_closed_shell_at_this_structure_and_k_point_eV": 1.15, "nearest_and_most_shifted_atoms": {"columns": "atom, x, y and z (Å from the defect's middle), Bader charge (e), and initial-state shift (eV; C 1s, O 1s and Si 2p) from its own site in the perfect crystal, or for one of the defect's own atoms from its reference", "rows": ["O1 -0.761 -0.439 1.415 -1.67 -0.86", "Si2 -0.432 -0.251 -1.408 +1.15 +0.96", "Si3 0.787 0.454 1.821 +2.81 +1.79", "Si4 -2.343 0.466 1.792 +2.80 +1.62", "Si5 -0.770 -2.262 1.791 +2.80 +1.61", "Si6 2.334 -0.488 -0.683 +2.23 +1.39", "Si7 0.746 2.267 -0.686 +2.23 +1.39", "Si8 0.606 0.349 -3.443 +2.12 +0.34", "C9 0.758 0.436 3.660 -2.74 +0.72", "C10 -2.310 0.439 3.640 -2.73 +0.69", "C11 -0.774 -2.222 3.641 -2.73 +0.69", "C12 -2.220 0.473 -1.463 -2.64 +1.07", "C13 -0.702 -2.165 -1.463 -2.64 +1.06", "C14 2.228 1.284 -3.892 -2.68 +0.86", "C15 2.280 3.058 -1.401 -2.69 +1.01", "C16 3.790 0.442 -1.399 -2.68 +1.00", "C17 0.740 2.197 1.165 -2.73 +1.13", "C18 2.273 -0.455 1.169 -2.72 +1.15", "C19 -0.762 3.079 -1.428 -2.67 +1.08"]}, "references": {"O_C(+2)": "One O lies on a 4-fold site of C, with 4 Si at 2.00 to 2.02 Å. The site of C that holds O is of kind 1 of 2, which has 4 Si at 1.88 to 1.90 Å in the perfect crystal."}, "primitive_cell_Å": ["3.0779 0.0000 0.0000", "-1.5390 2.6655 0.0000", "0.0000 0.0000 10.0772"], "supercell_matrix": [[0, 4, 0], [2, -1, -1], [-5, -2, 0]], "nearest_image_Å": 12.3}, "run_times": ["r²SCAN relaxation in VASP, with core levels and a triplet's single point, 2 runs (159 to 160 atoms): 300 to 726 s each on 16 vCPUs (Intel Xeon).", "r²SCAN relaxation of the perfect cell in VASP, with core levels and Bader charges (160 atoms): 369 s on 16 vCPUs (AMD EPYC).", "r²SCAN single point in VASP, and its Bader charges in critic2, 3 runs (159 to 160 atoms): 182 to 310 s each on 16 vCPUs (AMD EPYC, Intel Xeon).", "r²SCAN single points without a core hole and with each, in VASP, from a semilocal warm-up, 4 runs (159 to 160 atoms): 379 to 752 s each on 16 vCPUs (AMD EPYC, Intel Xeon).", "HSE06 single point without a core hole, in VASP, from a semilocal warm-up, 3 runs (159 to 160 atoms): 588 to 713 s each on 16 vCPUs (AMD EPYC).", "HSE06 single point with a core hole, in VASP, from a semilocal warm-up, 8 runs (159 to 160 atoms): 397 to 757 s each on 16 vCPUs (AMD EPYC).", "PBEsol single points without a core hole and with each, in VASP, from a semilocal warm-up, 4 runs (159 to 160 atoms): 113 to 271 s each on 16 vCPUs (AMD EPYC).", "PBEsol single point without a core hole, in VASP, from a semilocal warm-up (160 atoms): 72 s on 16 vCPUs (AMD EPYC)."]}